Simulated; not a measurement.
{"formula": "SrFe2O(BO3)2", "space_group": "R32", "property": "lattice thermal conductivity", "of": {"temperature_K": 600}, "method": {"name": "the phonons' Boltzmann equation by relaxation times, with three-phonon and isotope scattering but none by spins, and wave-like tunnelling between branches, on forces from r²SCAN+U", "program": "The DFT code and phono3py 4.13, with our own scripts for the force constants", "known_error": "In our tests near 300 K, some in PBEsol, crystals that were too anharmonic for this method or had imaginary modes came out at 0.3 to 4 times the measured value."}, "notes": ["The crystal is taken as perfectly ordered, and any mixing of its elements on one kind of site, as in a solid solution, would usually lower the conductivity, and greatly if their masses differ widely.", "An element's sites are numbered in the order in which the structure lists them.", "Wavevectors q are in the reciprocal axes of the conventional cell.", "The remaining notes are on the crystal's structure and ground state.", "In our tests on oxides, the gap in r²SCAN with a U missed measured ones by 0.5 eV on average, and was about as often too wide as too narrow.", "r²SCAN+U can choose the wrong magnetic order, or give one to a crystal that really has none."], "caution": "Some of these results are doubtful; see the notes after them.", "structure": {"cell": {"a": 5.028, "c": 24.967}, "sites": [["Sr", "3a", 0, 0, 0], ["Fe", "6c", 0, 0, 0.4289], ["B", "6c", 0, 0, 0.2678], ["O", "3b", 0, 0, 0.5], ["O", "18f", 0.036, 0.7468, 0.2696]], "relaxed_in": "r²SCAN+U (U = 2.5 eV on Fe)", "starting_structure": "a calculated one from the Alexandria database"}, "values": {}, "ground_state": {"method": "r²SCAN+U", "program": "dft", "energy_above_hull_meV_per_atom": 67, "magnetic_order": "antiferromagnetic"}, "notes_on_the_results": {"notes": ["The conductivity isn't settled, since the fitted force constants give imaginary phonons, among them one of 7i cm⁻¹ at q = (0, 0, 3/4) (in the Brillouin zone of R32), moving the atoms mostly perpendicular to c, with 39% of its kinetic energy on O (38% on O2), 29% on Fe and 25% on Sr, which may be the fit's error or a real instability.", "With the imaginary modes simply left out, phono3py gives 1.2 W/(m K) at 600 K, as a mean over directions. That is by relaxation times and tunnelling, and without four-phonon scattering. It may be far off, and counts as no value. In our test in DFT, five real crystals with modes of up to 110i cm⁻¹ came out at 0.3 to 1.9 times their measured conductivities.", "The forces are those of the antiferromagnetic state that was calculated, at 0 K. Its spins then have less symmetry than the crystal, so the fit averages the force constants over their domains, and misses the harmonic forces by 0.6%. Heat that the spins carry is left out, and so is their scattering of phonons. That scattering would lower the lattice's part, above all where the spins are disordered. In our test at 300 K, MnF₂, MnO and MnTe, and NiO and Fe₂O₃ with a U, came out at 0.7 to 1.4 times their measured conductivities, but Cr₂O₃ at 3.4 times.", "Its harmonic spectrum, by frozen waves, leaves it unsettled whether any mode is imaginary. The lowest came out at 1i cm⁻¹ at q = (0, 0, 3/2).", "The remaining notes are on the crystal's structure and ground state.", "In its magnetic order, a distortion shifts atoms by up to 0.01 Å, which is averaged out in the structure that is given."]}, "run_times": {"this_property": ["Drawing of randomly displaced supercells: 3 s on 4 vCPUs (AMD EPYC).", "r²SCAN+U single point, 62 runs (spin-polarised): from 13 s (72 atoms, 3 k-points) to 94 s (120 atoms, 2×2×2 k-mesh) on 16 vCPUs, summing to 34 min.", "PBEsol+U single point (24 atoms, 24 k-points, spin-polarised): 18 s on 4 vCPUs (AMD EPYC).", "PBEsol+U single point (24 atoms, 120 k-points, spin-polarised): 21 s on 16 vCPUs (AMD EPYC).", "PBEsol+U relaxation (24 atoms, 24 k-points, spin-polarised, 5 steps): 12 s on 16 vCPUs (AMD EPYC).", "PBEsol+U single point with band energies, 2 runs (24 atoms, 120 k-points, spin-polarised): 27 s (bands at 22 k-points) and 32 s (bands at 43 k-points) on 16 vCPUs (AMD EPYC).", "PBEsol+U DFPT permittivity and Born charges with their ground state (24 atoms, 48 k-points, further k-points of its own for the field's response, spin-polarised): 47 s on 16 vCPUs (Intel Xeon).", "phono3py, harmonic phonons, after a fit of force constants to given forces (12 atoms, 729 q-points): 87 s on 16 vCPUs (AMD EPYC).", "phono3py, phonon Boltzmann transport by relaxation times with three-phonon scattering, after a fit of force constants to given forces (12 atoms, 729 q-points): 2.1 min on 16 vCPUs (Intel Xeon).", "Together these used 11 vCPU-hours."]}}